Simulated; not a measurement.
{"formula": "WNCl3", "space_group": "P-1", "property": "relaxed structure and formation energy", "method": {"name": "r²SCAN+rVV10", "program": "our DFT code", "known_error": "On layered crystals in our tests, it missed measured formation enthalpies by 0.08 eV per atom and volumes by 1.9% on average. Its competing phases and elements may have used any of our builds. Put on one zero, their energies agreed within 0.13 meV per atom in nine of ten, but about one magnetic run in fifty ended in another state."}, "notes": ["A learned potential took the relaxation's first steps, and DFT finished it. No distortion of lower symmetry was looked for, except any that an order of spins or orbitals brings, so the crystal may be unstable against one.", "The values with spin–orbit coupling rest on a further run, with no atom moved. All the others leave it out. In our tests on six compounds, our DFT code and VASP differed by 0.01 eV per atom on average in the coupling's effect on the formation energy.", "The hull is built from a list of measured and predicted phases of these elements, in the same method. Most of those were relaxed by a learned potential and then loosely by DFT, which in a few left the potential's cell as it was.", "Without a U, a chloride of W may be bound much too strongly: in our one test, r²SCAN+rVV10 made the formation energy of WCl₅ 25% more negative than its measured enthalpy (NIST-JANAF tables).", "In our tests the cohesive energies of 22 transition metals missed by 0.4 eV per atom on average, and a compound carries its elements' errors in proportion.", "A label such as W1 counts that element's sites, in the structure's order.", "The formation energy is relative to bcc W, N₂ molecules and Cl₂ molecules.", "Our list of phases has no other structure of this formula, so none was compared.", "The gap of a halide in r²SCAN+rVV10 is typically 25 to 35% too narrow, by our tests."], "values": {"formation_energy_eV_per_atom": -0.969, "energy_above_hull_meV_per_atom": 3, "cohesive_energy_eV_per_atom": 4.39, "band_gap_eV": 2.06, "gap_is_direct": true, "least_direct_gap_eV": 2.06, "density_g_per_cm3": 4.09, "volume_Å3_per_atom": 24.71, "magnetic_order": "none", "formation_energy_with_spin_orbit_eV_per_atom": -0.956, "band_gap_with_spin_orbit_eV": 2.0, "least_direct_gap_with_spin_orbit_eV": 2.05, "dimensions_of_bonding": 2, "is_polar": false, "nearest_neighbours_Å": {"W–N": 1.71, "W–Cl": 2.28}, "neighbours": {"W1 and W2": "2 N (1 at 1.71 to 1.72 and 1 at 2.00 to 2.01 Å) (98 to 100° apart) and 4 Cl (3 at 2.28 to 2.39 and 1 at 2.86 to 2.91 Å) [WN₂Cl₄ octahedron, uneven bonds, angles 77 to 102°]", "N1 and N2": "2 W (1 at 1.71 to 1.72 and 1 at 2.00 to 2.01 Å) (161 to 177° apart)", "Cl1 and Cl2": "2 W (1 at 2.35 to 2.39 and 1 at 2.86 to 2.91 Å) (100 to 103° apart)", "Cl3, Cl4, Cl5 and Cl6": "1 W at 2.28 to 2.29 Å"}, "shortest_distances_of_other_pairs_Å": {"W–W": 3.68}, "lowest_mixture_of_other_formulas": [{"formula": "W2NCl8", "space_group": "P-1", "share_of_atoms": 0.825, "formation_energy_eV_per_atom": -1.082, "structure_is_from": "the Materials Project"}, {"formula": "W2N3", "space_group": "Cm", "share_of_atoms": 0.125, "formation_energy_eV_per_atom": -0.62, "structure_is_from": "the Materials Project"}, {"formula": "N2", "space_group": "P4_2/mnm", "share_of_atoms": 0.05, "formation_energy_eV_per_atom": -0.047, "structure_is_from": "the Materials Project"}], "energy_above_that_mixture_meV_per_atom": 3}, "structure": {"cell": {"a": 7.808, "b": 8.139, "c": 9.092, "alpha": 98.05, "beta": 106.27, "gamma": 112.07}, "sites": [["W", "2i", 0.0138, 0.0582, 0.2282], ["W", "2i", 0.1284, 0.3552, 0.6205], ["N", "2i", 0.063, 0.2251, 0.3927], ["N", "2i", 0.0556, 0.1638, 0.6886], ["Cl", "2i", 0.07, 0.231, 0.0458], ["Cl", "2i", 0.193, 0.652, 0.4755], ["Cl", "2i", 0.2202, 0.5835, 0.8434], ["Cl", "2i", 0.3212, 0.0631, 0.2882], ["Cl", "2i", 0.3228, 0.048, 0.8846], ["Cl", "2i", 0.4483, 0.4087, 0.6608]], "relaxed_in": "r²SCAN+rVV10", "before_relaxation": {"source": "a calculated one from the Materials Project", "space_group": "P-1", "cell": {"a": 8.124, "b": 8.263, "c": 9.193, "alpha": 97.93, "beta": 107.37, "gamma": 110.77}, "sites": [["W", "2i", 0.0088, 0.0561, 0.2287], ["W", "2i", 0.1201, 0.3488, 0.6193], ["N", "2i", 0.0507, 0.2175, 0.392], ["N", "2i", 0.0544, 0.1634, 0.6902], ["Cl", "2i", 0.0618, 0.2257, 0.0488], ["Cl", "2i", 0.1845, 0.6447, 0.4739], ["Cl", "2i", 0.216, 0.5759, 0.8402], ["Cl", "2i", 0.307, 0.0631, 0.2951], ["Cl", "2i", 0.3137, 0.0474, 0.8931], ["Cl", "2i", 0.4252, 0.3968, 0.6546]]}}, "notes_on_the_results": {"notes": ["Through its 2 N and 4 Cl, each W shares an edge with 1 W, and corners with 2 W (W–N–W 161 to 177°).", "The strongest bonds, judged by their lengths, form layers, and the shortest contact between those is Cl–Cl at 3.39 Å.", "No moments survive from a start with parallel spins.", "The band gap is direct, at the zone-boundary point k = (0.5, 0, 0). Here k is in the reciprocal axes of the conventional cell."]}, "run_times": {"relaxation_and_ground_state": ["The learned potential PET-MAD, first guess at the structure, which DFT may not use (20 atoms): 17 s on 4 vCPUs (AMD EPYC).", "Our DFT code, r²SCAN+rVV10 single point (20 atoms, 3×3×3 k-mesh, spin-polarised): 12 s on 16 vCPUs (AMD EPYC).", "Our DFT code, r²SCAN+rVV10 single point (20 atoms, 12 k-points): 18 s on 4 vCPUs (Intel Xeon).", "Our DFT code, r²SCAN+rVV10 relaxation, 2 runs (20 atoms): 28 s (3×3×3 k-mesh, 9 steps) and 29 s (100 k-points, 2 steps) on 16 vCPUs (Intel Xeon).", "Our DFT code, r²SCAN+rVV10 single point with band energies, 2 runs (20 atoms, 3×3×3 k-mesh): 15 s (bands at 44 k-points) and 23 s (bands at 94 k-points) on 16 vCPUs (Intel Xeon).", "Our DFT code, r²SCAN+rVV10+SOC single point with band energies (20 atoms, 12 k-points, bands at 12 k-points): 19 s on 16 vCPUs (Intel Xeon).", "Together these used 36 vCPU-minutes."]}}